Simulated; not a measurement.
{"formula": "Na4Yb2SiP4", "space_group": "Cc", "property": "Bader charges", "method": {"name": "r²SCAN, with Bader's analysis of the density", "program": "our DFT code", "known_error": "In our tests on over 100 crystals, our DFT code's and VASP's mean charges of an element differed by 0.01 e in the median, and by about 0.3 e at most, in perchlorates, where our DFT code's match a calculation with all the electrons."}, "notes": ["Sites are numbered by element in the order of the structure's list, and are given only where an element's atoms differ by 0.05 e or more.", "A Bader charge is not an oxidation state: in a salt it's usually smaller, and in an alloy it also counts how the atoms share the space.", "Our own script averages the atoms' charges, and gives any maximum of the density on a bond between two like atoms of a non-metal or metalloid to those atoms.", "Electrons between the atoms, as in an electride, count as an atom's unless the density has a maximum there.", "The values leave out spin–orbit coupling.", "The remaining notes are on the crystal's structure and ground state.", "r²SCAN binds trivalent Yb too weakly, by about 0.6 eV for each Yb atom beyond its usual error, and divalent YbCl₂ by 0.4, in our tests against measurement.", "r²SCAN puts ytterbium's filled 4f states too high, which often closes a gap."], "caution": "The crystal's structure or ground state is in some doubt; see the notes after the results.", "values": {"mean_charges_e": {"Na": 0.81, "Yb": 1.42, "Si": 1.78, "P": -1.96}, "charges_of_unlike_sites_e": {"P1": -1.97, "P2": -1.99, "P3": -1.93, "P4": -1.95}, "mean_basin_volumes_Å3": {"Na": 10.5, "Yb": 17.6, "Si": 9.4, "P": 39.4}}, "structure": {"cell": {"a": 9.115, "b": 15.656, "c": 6.853, "beta": 92.83}, "sites": [["Na", "4a", 0, 0.0711, 0], ["Na", "4a", 0.086, 0.2345, 0.7168], ["Na", "4a", 0.0927, 0.4262, 0.5591], ["Na", "4a", 0.3002, 0.3572, 0.0308], ["Yb", "4a", 0.0045, 0.2631, 0.2189], ["Yb", "4a", 0.2912, 0.0234, 0.7111], ["Si", "4a", 0.2984, 0.1657, 0.329], ["P", "4a", 0.0894, 0.0959, 0.4139], ["P", "4a", 0.2908, 0.3017, 0.4328], ["P", "4a", 0.3023, 0.16, 0.9934], ["P", "4a", 0.4979, 0.0941, 0.4584]], "relaxed_in": "r²SCAN", "starting_structure": "a guess, made by putting other elements into another crystal's structure, and relaxing or resizing it with learned potentials"}, "ground_state": {"method": "r²SCAN", "program": "our DFT code", "energy_above_hull_meV_per_atom": 15, "magnetic_order": "none"}, "notes_on_the_results": {"notes": ["The remaining notes are on the crystal's structure and ground state.", "Spin–orbit coupling takes the ground state's density of states at the Fermi level from 0.31 to 4.37 per eV per atom. So large a change may come from a sharp peak, and is then unreliable."]}, "run_times": {"this_property": ["Our DFT code, r²SCAN single point with Bader charges (22 atoms, 192 k-points): 1.7 min on 16 vCPUs (Intel Xeon)."]}}